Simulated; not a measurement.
{"formula": "Bi2Sb2Te3", "space_group": "R-3m", "property": "band gap", "method": {"name": "HSE06, without phonons or spin–orbit coupling, but for the values that name the coupling", "program": "dft", "known_error": "In our tests HSE06 closed several narrow gaps, of up to 0.3 eV, and an optical one of 0.75 eV. A zero can also be false where the real crystal has a lower symmetry."}, "notes": ["The calculation keeps the crystal's symmetry, so it could miss a gap that needs orbitals or charges to order, or atoms to pair."], "caution": "The crystal's structure or ground state is in some doubt; see the notes after the results.", "values": {"band_gap_eV": 0.0, "band_gap_with_spin_orbit_eV": 0.0}, "structure": {"cell": {"a": 4.372, "c": 42.358}, "sites": [["Bi", "6c", 0, 0, 0.1468], ["Sb", "6c", 0, 0, 0.2879], ["Te", "3a", 0, 0, 0], ["Te", "6c", 0, 0, 0.4181]], "relaxed_in": "r²SCAN+rVV10", "starting_structure": "a calculated one from the Materials Project"}, "ground_state": {"method": "r²SCAN+rVV10", "program": "dft", "energy_above_hull_meV_per_atom": 95, "band_gap_eV": 0.0, "band_gap_with_spin_orbit_eV": 0.0, "magnetic_order": "none"}, "notes_on_the_results": {"notes": ["The valence and conduction bands overlap, by at least 0.09 eV.", "When HSE06 is made self-consistent with spin–orbit coupling, any gap is still under 0.05 eV.", "The remaining notes are on the crystal's structure and ground state.", "The ground state's bands, in r²SCAN+rVV10, touch or overlap only slightly, and that functional can close a real gap."]}, "run_times": {"this_property": ["HSE06 single point with band energies (7 atoms, 100 k-points, bands at 10 k-points): 29 s on 16 vCPUs (AMD EPYC).", "HSE06+SOC single point with band energies (7 atoms, 100 k-points, bands at 3 k-points): 4.6 min on 32 vCPUs (AMD EPYC).", "Together these used 2.6 vCPU-hours."]}}